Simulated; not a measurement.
{"formula": "La2TeO6", "space_group": "P321", "property": "relaxed structure and formation energy", "method": {"name": "r²SCAN", "program": "dft", "known_error": "On oxides and halides in our tests, it missed measured formation enthalpies by 0.07 eV per atom and volumes by 1% on average. Its competing phases and elements may have used any of our builds. Put on one zero, their energies agreed within 0.13 meV per atom in nine of ten, but about one magnetic run in fifty ended in another state."}, "notes": ["A learned potential took the relaxation's first steps, and DFT finished it. No distortion of lower symmetry was looked for, except any that an order of spins or orbitals brings, so the crystal may be unstable against one.", "The values with spin–orbit coupling rest on a further run, with no atom moved. All the others leave it out.", "The hull is built from a list of measured and predicted phases of these elements, in the same method. Most of those were relaxed by a learned potential and then loosely by DFT, which in a few left the potential's cell as it was.", "A label such as La1 counts that element's sites, in the structure's order.", "The formation energy is relative to double hcp La, trigonal Te and O₂ molecules.", "The gap in r²SCAN is typically 20 to 30% too narrow, by our tests."], "values": {"formation_energy_eV_per_atom": -2.712, "energy_above_hull_meV_per_atom": 29, "cohesive_energy_eV_per_atom": 5.73, "band_gap_eV": 3.58, "gap_is_direct": true, "least_direct_gap_eV": 3.58, "density_g_per_cm3": 5.95, "volume_Å3_per_atom": 15.54, "magnetic_order": "none", "formation_energy_with_spin_orbit_eV_per_atom": -2.705, "band_gap_with_spin_orbit_eV": 3.58, "least_direct_gap_with_spin_orbit_eV": 3.58, "dimensions_of_bonding": 3, "is_polar": false, "nearest_neighbours_Å": {"Te–O": 1.93, "La–O": 2.35}, "neighbours": {"La1": "6 O (2 at 2.38, 2 at 2.49 and 2 at 2.54 Å) [2 more O at 3.40 Å]", "La2": "6 O (2 at 2.35, 2 at 2.41 and 2 at 2.51 Å) [LaO₆ octahedron, angles 65 to 110°; 2 more O at 3.13 Å]", "Te1 and Te2": "6 O at 1.93 to 1.94 Å [TeO₆ octahedron, angles 80 to 106°]", "O1, O2 and O3": "1 Te at 1.93 to 1.94 Å and 2 La at 2.35 to 2.54 Å"}, "lowest_mixture_of_other_formulas": [{"formula": "La6TeO12", "space_group": "R-3", "share_of_atoms": 0.704, "formation_energy_eV_per_atom": -3.271, "structure_is_by_analogy": true}, {"formula": "TeO3", "space_group": "R-3c", "share_of_atoms": 0.296, "formation_energy_eV_per_atom": -0.932, "structure_is_from": "the Materials Project"}], "energy_above_that_mixture_meV_per_atom": -135}, "measured": ["Measured on La2TeO6 (P212121): band gap 4.3 eV (powder, diffuse reflectance).", "Measured on La2TeO6 (P212121): optical gap 4.3 eV (roughly, at an unstated temperature, from a diffuse-reflectance Tauc plot, on a powder)."], "structure": {"cell": {"a": 9.367, "c": 5.521}, "sites": [["La", "3e", 0.395, 0, 0], ["La", "3f", 0.7312, 0, 0.5], ["Te", "1a", 0, 0, 0], ["Te", "2d", "1/3", "2/3", 0.5144], ["O", "6g", 0.0608, 0.1883, 0.2065], ["O", "6g", 0.1409, 0.591, 0.3116], ["O", "6g", 0.2366, 0.473, 0.721]], "relaxed_in": "r²SCAN", "before_relaxation": {"source": "a guess, made by putting other elements into another crystal's structure, and relaxing or resizing it with learned potentials", "space_group": "P321", "cell": {"a": 9.412, "c": 5.444}, "sites": [["La", "3e", 0.3935, 0, 0], ["La", "3f", 0.7322, 0, 0.5], ["Te", "1a", 0, 0, 0], ["Te", "2d", "1/3", "2/3", 0.5101], ["O", "6g", 0.054, 0.1857, 0.2139], ["O", "6g", 0.1414, 0.5965, 0.3033], ["O", "6g", 0.2334, 0.4729, 0.7189]]}}, "notes_on_the_results": {"notes": ["Through its 6 O, La1 shares an edge with 1 Te, and corners with 6 La (La–O–La 118 to 122°) and 4 Te. Through its 6 O, La2 shares edges with 2 Te, and corners with 6 La (La–O–La 118 to 122°) and 2 Te. Through its 6 O, each Te shares edges with 3 La, and corners with 6 La.", "The crystal lies 29 meV per atom above another structure of this formula, one from the Materials Project in space group P2_12_12_1. That structure has a formation energy of −2.741 eV per atom and 15.1 Å³ per atom, and is listed with 36 atoms in its primitive cell. On its own mesh of k-points, that structure's gap is 3.9 eV in r²SCAN. The Materials Project or the COD lists a sample in that space group.", "The relaxed crystal is itself among the listed phases, one built by analogy with a form of Ho₂TeO₆.", "No moments survive from a start with parallel spins.", "The band gap is direct, at Γ."]}, "run_times": {"relaxation_and_ground_state": ["The learned potential PET-MAD, first guess at the structure, which DFT may not use (27 atoms): 15 s on 4 vCPUs (AMD EPYC).", "r²SCAN single point, 2 runs (27 atoms): 16 s (18 k-points) and 45 s (36 k-points, spin-polarised) on 4 vCPUs (AMD EPYC).", "r²SCAN single point (27 atoms, 112 k-points): 12 s on 16 vCPUs (AMD EPYC).", "r²SCAN relaxation (27 atoms, 36 k-points, 6 steps): 16 s on 16 vCPUs (AMD EPYC).", "r²SCAN single point with band energies (27 atoms, 36 k-points, bands at 39 k-points): 20 s on 16 vCPUs (AMD EPYC).", "r²SCAN single point with band energies (27 atoms, 36 k-points, bands at 3 k-points): 26 s on 4 vCPUs (AMD EPYC).", "r²SCAN+SOC single point with band energies (27 atoms, 18 k-points, bands at 6 k-points): 26 s on 16 vCPUs (AMD EPYC).", "Together these used 27 vCPU-minutes."]}}